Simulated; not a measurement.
{"formula": "LaSc4Ag5", "space_group": "P4/mmm", "property": "plasma frequency and Fermi velocity", "method": {"name": "r²SCAN", "program": "The DFT code and BoltzTraP2 26.3.1", "known_error": "In our tests on 28 metals, its plasma frequencies missed the measured ones by 13% in the median and were mostly too high, most of all in the magnets Fe and FeSn, at 1.7 and 2.6 times the measured."}, "notes": ["BoltzTraP2 interpolated the bands from 264 irreducible k-points. The sums over the Fermi surface are at 300 K, without spin–orbit coupling. The plasma frequency is Drude's, unscreened. All electrons are taken to have one mean free path λ, which isn't calculated. Correlations that make electrons heavier are left out."], "structure": {"cell": {"a": 3.452, "c": 17.806}, "sites": [["La", "1a", 0, 0, 0], ["Sc", "2g", 0, 0, 0.2158], ["Sc", "2g", 0, 0, 0.4051], ["Ag", "1d", 0.5, 0.5, 0.5], ["Ag", "2h", 0.5, 0.5, 0.1276], ["Ag", "2h", 0.5, 0.5, 0.3094]], "relaxed_in": "r²SCAN", "starting_structure": "a calculated one from the Alexandria database"}, "values": {"plasma_frequency_eV": 4.4, "rms_fermi_velocity_1e5_m_per_s": 4.83, "resistivity_times_mean_free_path_1e-16_ohm_m2": 12.7, "lowest_plasma_frequency_eV": 2.94, "highest_plasma_frequency_eV": 4.98, "resistivity_times_mean_free_path_along_best_axis_1e-16_ohm_m2": 10.0, "resistivity_times_mean_free_path_along_worst_axis_1e-16_ohm_m2": 26.6}, "ground_state": {"method": "r²SCAN", "program": "dft", "energy_above_hull_meV_per_atom": 10, "magnetic_order": "none"}, "notes_on_the_results": {"notes": ["The plasma frequency is 4.98 eV in the ab plane and 2.94 along c, with a root mean square of 4.40. On their own k-mesh, these sums have 0.67 states per eV and atom at the Fermi level.", "The resistivity times λ is 10.0 × 10⁻¹⁶ Ω m² in the ab plane and 26.6 along c, with a harmonic mean of 12.7."]}, "run_times": {"this_property": ["r²SCAN single point with band energies (10 atoms, 256 k-points, bands at 56 k-points): 24 s on 4 vCPUs (AMD EPYC).", "r²SCAN single point with band energies, 4 runs (10 atoms, 256 k-points): from 11 s (bands at 120 k-points) to 27 s (bands at 320 k-points) on 16 vCPUs (AMD EPYC), summing to 72 s.", "BoltzTraP2, band interpolation and Boltzmann transport, 3 runs (10 atoms, 9 bands): from 6 s (56 irreducible k-points) to 6 s (264 irreducible k-points) on 4 vCPUs (AMD EPYC), summing to 18 s.", "Together these used 22 vCPU-minutes."]}}